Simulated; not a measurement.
{"what": "The passage of one Cr atom through monolayer 1H-MoS₂ with no defect, at 4% biaxial tension.", "series": ["Metals through monolayer 1H-MoS₂ with no defect, at 4% biaxial tension (the metal changes)", "Cr through monolayer 1H-MoS₂ with no defect, under biaxial tension (the strain changes)"], "method": "Plane-wave PAW DFT in our DFT code, with a smooth cutoff about 480 eV, Gaussian smearing of 0.01 eV, a dipole correction and a search for lower electronic states at each minimum and top. Structures, and every value that names no other method, are from r²SCAN+rVV10 on Γ alone, at its own lattice constant. The values of HSE06+rVV10, rev-vdW-DF2, RPBE are single points at those structures, and not their own minima or saddles. HSE06's rVV10 has our DFT code's own fitted damping. RPBE has no dispersion. Each value under energies includes the change that r²SCAN+rVV10 gave on a Γ-centred 3×3 k-mesh. The periodic cell is neutral, with one guest, and the sheet free-standing, with no substrate, metal film or field. Energies are static, with no zero-point or thermal terms, and with collinear spin and no spin–orbit coupling.", "search": "The learned potential PET-MAD-S 1.6 proposed the structures: it dropped the atom on up to ten spots of each face (or of one, where they're alike) and put it at 16 random places in the sheet, all within 2.5 Å of the cell's middle, and relaxed 10 ways through, of which 1 had its minima relaxed in DFT. The minima and tops given here were then relaxed in r²SCAN+rVV10, with every atom free and the cell fixed, the tops by a climbing elastic band. The atom was also dropped on any of the usual sites that those lacked in r²SCAN+rVV10 itself. The path is the lowest over all those hops, which may be joined through copies by symmetry. Hops that looked far lower than the highest weren't climbed. No path was tried on which the atom stays behind in place of one of the sheet's, so a lower route may exist.", "lab_check": "The barriers are unchecked, as we found no measured one for a metal's passage through a known opening. Against related measurements, mostly on supported sheets or bulk crystals, r²SCAN+rVV10 missed two of our marks. Taking a top under the free atom's energy plus 0.3 eV as passable, it gave 4 of 5 reported outcomes (3 of them inferred with DFT's help), but not the only one that was blocked, Au at bilayer silica. For K on graphene it gave a binding 46% (0.46 eV) stronger, and a height just over 7% lower, than those on graphite, against marks of 25% and 7%. It met our marks on 6 bond lengths in graphene's holes (1.2% off on average; 4 are EXAFS fits of N-doped carbon powders) and on adatoms' sites and magnetism (5 of 6 right, but not Co's site).", "known_errors": "The search can miss a lower path or minimum. A second one, with other random starts and twice the effort, moved 5 of 58 random cases' barriers by over 0.1 eV: one down by 0.4 eV (53%), and four up by 8 to 14%. Another learned potential led DFT to a barrier over 0.1 eV lower in 2 of 27 (by 4 to 5%), and to such a deeper minimum in 1 of 28 (by 7% of its binding). Cells about twice as large moved 10 barriers by 0.05 eV on average (1.5% of their mean, but 45% of the smallest), and their binding energies by up to 7%, though the cases that depend most on the k-mesh weren't among them. In 4 cases VASP, on the same structures, differed by up to 0.02 eV in the barrier (at most 8%) and up to 0.13 eV in the binding energy (29% of that one).", "definitions": "A minimum counts if the guest has pulled none of the sheet's atoms from its place, or else only where no other was found. A landing is the lowest such one that an atom dropped from that side relaxed into, which can lie within the sheet, or at which the proposed paths stopped at over 2.1 Å from the middle on that side, if the way from there has the same top. A barrier is the path's top over that landing, so it leaves out the energy to get away again afterwards. The binding energy is the free atom's and the empty sheet's, less that of the deepest minimum that counts, which needn't lie on the path. A height is over the sheet's middle plane, as that lies about the atom. The solid metal is antiferromagnetic bcc Cr.", "empty_sheet": {"cell": "Mo27S54", "unstrained_lattice_constant_A": 3.172, "faces_are_alike": true, "widest_straight_channel_radius_to_the_nuclei_A": 1.9, "cell_moment_muB": {"r²SCAN+rVV10": 0.0, "HSE06+rVV10": 0.0, "rev-vdW-DF2": 0.0, "RPBE": 0.0}, "highest_filled_and_lowest_empty_level_from_the_upper_vacuum_eV": {"r²SCAN+rVV10": [-5.91, -5.02], "HSE06+rVV10": [-6.21, -4.96]}}, "free_atom_moment_muB": {"r²SCAN+rVV10": 6.0, "HSE06+rVV10": 6.0, "rev-vdW-DF2": 6.0, "RPBE": 6.0}, "outcome": "In r²SCAN+rVV10 the cell's moment is 4 μB at the upper landing and 2 at the top, so the barrier assumes that the spin changes freely on the way.", "energies": {"barrier_from_above_eV": {"r²SCAN+rVV10": 1.77, "HSE06+rVV10": 1.95, "rev-vdW-DF2": 1.35, "RPBE": 1.57}, "binding_energy_eV": {"r²SCAN+rVV10": 1.86, "HSE06+rVV10": 1.88, "rev-vdW-DF2": 1.78, "RPBE": 1.19}, "top_over_the_free_atom_eV": {"r²SCAN+rVV10": -0.09, "HSE06+rVV10": 0.06, "rev-vdW-DF2": -0.44, "RPBE": 0.39}, "deepest_minimum_over_the_solid_metal_eV": {"r²SCAN+rVV10": 1.89}, "top_over_the_solid_metal_eV": {"r²SCAN+rVV10": 3.66}}, "agreement": {"barrier_from_above": "The 4 functionals span 0.60 eV (34% of r²SCAN+rVV10's value), and agree on the sign.", "binding_energy": "The 4 functionals span 0.69 eV (37% of r²SCAN+rVV10's value), and agree on the sign.", "top_over_the_free_atom": "The 4 functionals span 0.83 eV, and differ in sign."}, "rates": {"about": "log₁₀ of the passages a second of an atom at the upper landing, by Arrhenius's law with an assumed, and not calculated, attempt frequency of 10¹³ per second. It leaves out getting away on the far side, and the atom's leaving by easier ways.", "at_100_C": {"r²SCAN+rVV10": -10.9, "HSE06+rVV10": -13.3, "rev-vdW-DF2": -5.2, "RPBE": -8.2, "spread_in_decades": 8.1}, "at_400_C": {"r²SCAN+rVV10": -0.3, "HSE06+rVV10": -1.6, "rev-vdW-DF2": 2.9, "RPBE": 1.2, "spread_in_decades": 4.5}}, "landing_from_above": {"height_A": 2.84, "nearest_neighbours_A": {"S": [2.38, 2.38, 2.38], "Mo": [2.85]}, "guest_hirshfeld_moment_muB": 4.24, "guest_bader_charge_e": 0.97, "largest_move_of_a_sheet_atom_A": 0.07, "cell_moment_muB": {"r²SCAN+rVV10": 4.0, "HSE06+rVV10": 4.0, "rev-vdW-DF2": 4.0, "RPBE": 4.0}, "about_the_moments": "On the finer k-mesh r²SCAN+rVV10 gives the cell 4.44 μB, so these moments, and the splitting of any levels, come partly from the coarser one.", "highest_filled_and_lowest_empty_level_from_the_upper_vacuum_eV": {"r²SCAN+rVV10": [-4.72, -4.6], "HSE06+rVV10": [-4.92, -4.56]}}, "top_of_the_path": {"height_A": 1.08, "nearest_neighbours_A": {"S": [2.2, 2.3, 2.35], "Mo": [2.36, 2.72]}, "guest_hirshfeld_moment_muB": 2.62, "guest_bader_charge_e": 1.05, "sheet_bonds_opened": ["Mo–S from 2.44 to 4.29 Å"], "largest_move_of_a_sheet_atom_A": 0.94, "cell_moment_muB": {"r²SCAN+rVV10": 2.0, "HSE06+rVV10": 2.0, "rev-vdW-DF2": 2.0, "RPBE": 2.0}, "highest_filled_and_lowest_empty_level_from_the_upper_vacuum_eV": {"r²SCAN+rVV10": [-5.79, -5.17], "HSE06+rVV10": [-6.13, -5.1]}, "energy_of_bending_the_sheet_alone_eV": 4.73}, "path": {"about": "From above to below, in r²SCAN+rVV10, without the finer mesh. Energies count from the landing from above, and the images' include the smearing's entropy.", "steps": [{"minimum_eV": 0.0, "height_A": 2.84, "nearest_neighbours_A": {"S": [2.38, 2.38, 2.38], "Mo": [2.85]}}, {"hop": "climbed", "top_eV": 1.34, "images_height_A": [2.84, 2.44, 1.88, 1.57, 1.53], "images_eV": [0.0, 0.52, 1.19, 1.34, 0.92], "images_cell_moment_muB": [4.0, 4.0, 2.0, 2.0, 0.0]}, {"minimum_eV": 0.92, "height_A": 1.53, "nearest_neighbours_A": {"Mo": [2.04], "S": [2.21, 2.21, 2.21]}}, {"hop": "climbed", "top_eV": 1.83, "images_height_A": [1.53, 1.69, 2.53, 2.6, 1.51, 1.08, 0.62, -0.01], "images_eV": [0.92, 1.13, 0.47, 0.44, 1.63, 1.83, 1.79, 1.21], "images_cell_moment_muB": [0.0, 2.0, 4.0, 4.0, 2.0, 2.0, 0.0, 2.0], "its_dips_relaxed": [{"minimum_eV": 0.0, "height_A": 2.84, "nearest_neighbours_A": {"S": [2.38, 2.38, 2.38], "Mo": [2.85]}}]}, {"minimum_eV": 1.21, "height_A": -0.01, "nearest_neighbours_A": {"Mo": [2.33, 2.35, 2.35], "S": [2.36, 2.36, 2.38, 2.38, 2.4, 2.41]}}, {"hop": "a copy of another by symmetry", "top_eV": 1.83, "images_height_A": [0.01, -0.62, -1.08, -1.51, -2.6, -2.53, -1.69, -1.53], "images_eV": [1.21, 1.79, 1.83, 1.63, 0.44, 0.47, 1.13, 0.92], "images_cell_moment_muB": [2.0, 0.0, 2.0, 2.0, 4.0, 4.0, 2.0, 0.0], "its_dips_relaxed": [{"minimum_eV": 0.0, "height_A": -2.84, "nearest_neighbours_A": {"S": [2.38, 2.38, 2.38], "Mo": [2.85]}}]}, {"minimum_eV": 0.92, "height_A": -1.53, "nearest_neighbours_A": {"Mo": [2.04], "S": [2.21, 2.21, 2.21]}}, {"hop": "a copy of another by symmetry", "top_eV": 1.34, "images_height_A": [-1.53, -1.57, -1.88, -2.44, -2.84], "images_eV": [0.92, 1.34, 1.19, 0.52, 0.0], "images_cell_moment_muB": [0.0, 2.0, 2.0, 4.0, 4.0]}, {"minimum_eV": 0.0, "height_A": -2.84, "nearest_neighbours_A": {"S": [2.38, 2.38, 2.38], "Mo": [2.85]}}]}, "structures": {"about": "Cartesian positions in Å, from r²SCAN+rVV10, of the guest and of 24 of the sheet's atoms about its way.", "cell": [[14.847, 8.572, 0.0], [-14.847, 8.572, 0.0], [0.0, 0.0, 17.0]], "empty": ["Mo 3.30 1.90 0.00", "S -3.30 3.81 1.52", "S -3.30 3.81 -1.52", "Mo 0.00 1.90 0.00", "S 1.65 0.95 1.52", "S 1.65 0.95 -1.52", "Mo -1.65 4.76 0.00", "S 0.00 3.81 1.52", "S 0.00 3.81 -1.52", "Mo 1.65 4.76 0.00", "Mo 0.00 -3.81 0.00", "Mo -1.65 -0.95 0.00", "S 0.00 -1.90 1.52", "S 0.00 -1.90 -1.52", "Mo 1.65 -0.95 0.00", "S 3.30 -1.91 1.52", "S 3.30 -1.91 -1.52", "S -3.30 -1.90 1.52", "S -3.30 -1.90 -1.52", "S -4.95 0.95 1.52", "S -4.95 0.95 -1.52", "Mo -3.30 1.91 0.00", "S -1.65 0.95 1.52", "S -1.65 0.95 -1.52"], "landing_from_above": ["Cr 0.00 1.90 2.88", "Mo 3.33 1.92 0.01", "S -3.32 3.82 1.52", "S -3.31 3.82 -1.51", "Mo 0.00 1.90 0.03", "S 1.71 0.92 1.54", "S 1.65 0.95 -1.48", "Mo -1.68 4.78 0.01", "S 0.00 3.88 1.54", "S 0.00 3.81 -1.48", "Mo 1.68 4.78 0.01", "Mo 0.00 -3.82 0.00", "Mo -1.65 -0.99 0.01", "S 0.00 -1.93 1.52", "S 0.00 -1.92 -1.51", "Mo 1.65 -0.99 0.01", "S 3.31 -1.93 1.51", "S 3.30 -1.91 -1.52", "S -3.31 -1.93 1.52", "S -3.30 -1.91 -1.52", "S -4.97 0.95 1.51", "S -4.95 0.96 -1.52", "Mo -3.33 1.92 0.01", "S -1.71 0.92 1.54", "S -1.65 0.95 -1.48"], "top_of_the_path": ["Cr -0.35 0.98 1.17", "Mo 3.50 1.84 -0.16", "S -3.32 3.85 1.59", "S -3.31 3.74 -1.44", "Mo 0.71 2.29 -0.49", "S 1.94 0.92 1.41", "S 1.99 0.77 -1.74", "Mo -1.67 4.80 0.00", "S 0.06 3.80 1.39", "S -0.03 4.12 -1.74", "Mo 1.63 4.94 -0.10", "Mo -0.03 -3.78 0.08", "Mo -1.87 -1.08 0.25", "S 0.05 -1.83 1.60", "S -0.09 -1.85 -1.38", "Mo 1.78 -1.00 -0.02", "S 3.40 -1.93 1.50", "S 3.37 -1.98 -1.54", "S -3.52 -2.07 1.64", "S -3.36 -1.92 -1.44", "S -5.19 0.91 1.59", "S -4.98 0.94 -1.44", "Mo -3.47 1.89 0.20", "S -2.34 0.66 2.05", "S -1.48 1.02 -0.89"]}, "run_times": ["relaxation with r²SCAN+rVV10 in our DFT code (3 atoms): 6 s on 8 vCPUs (AMD EPYC).", "starting structures, relaxed by the learned potential PET-MAD-S 1.6 (81 atoms): 59 s on 4 vCPUs (AMD EPYC).", "r²SCAN+rVV10 relaxations in our DFT code, with searches for lower electronic states, 14 runs (81 to 82 atoms): 165 to 1,201 s each on 16 vCPUs (AMD EPYC, AMD EPYC 9755, Intel Xeon).", "a search for resting places and paths, by the learned potential PET-MAD-S 1.6 (82 atoms): 1,129 s on 8 vCPUs (AMD EPYC).", "r²SCAN+rVV10 climbing elastic band in our DFT code, with a search for lower electronic states at its top, 5 runs (82 atoms): 1,149 to 3,443 s each on 16 vCPUs (AMD EPYC, AMD EPYC 9755, Intel Xeon).", "single points in our DFT code, with searches for lower electronic states, by r²SCAN+rVV10, rev-vdW-DF2, RPBE, 4 runs (1 to 82 atoms): 35 to 1,680 s each on 16 vCPUs (AMD EPYC, AMD EPYC 9755).", "HSE06+rVV10 single point in our DFT code, started from r²SCAN+rVV10's, with searches for lower electronic states, 2 runs (82 atoms): 78 to 80 s each on one H100.", "single points in our DFT code, with searches for lower electronic states, by r²SCAN+rVV10 (81 atoms): 391 s on 16 vCPUs (AMD EPYC 9755).", "HSE06+rVV10 single point in our DFT code, started from r²SCAN+rVV10's, with searches for lower electronic states, 2 runs (1 to 81 atoms): 17 to 38 s each on one H200.", "r²SCAN+rVV10 relaxation of the solid metal in our DFT code (2 atoms): 10 s on 8 vCPUs (AMD EPYC)."]}